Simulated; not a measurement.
{"formula": "BaAl(BO3)F2", "space_group": "P-62c", "property": "point defect", "of": {"defect": "O vacancy"}, "method": {"name": "DD-RSH-CAM supercell at one k-point, with the atoms held where r²SCAN left them after a search in PBEsol, and corrected for its size", "program": "VASP 6.6.1, with our DFT code for the band gap and the permittivities, and pydefect 0.10.1 for the correction", "known_error": "Seven anion vacancies' levels were 0.2 eV from measured ones on average."}, "notes": ["Charges from +2 to −4 were calculated, in a supercell of 64 atoms whose images lie 9.8 Å apart. There, at one mean-value k-point, away from Γ, VASP relaxed 16 defect structures with PBEsol, and then, with r²SCAN, the best at each charge that the defect held. A relaxation stops, often at its first step in the second functional, once it is predicted to gain under 4 meV more in the first or 8 meV in the second, and that gain is counted. One that runs out of steps may have up to 50 meV left. The size correction (after Kumagai and Oba) uses a static permittivity of 8.7 to 9.3 by axis.", "The remaining notes are on the crystal's structure and ground state.", "The gap in r²SCAN is typically 20 to 30% too narrow, by our tests."], "caution": "Some of these results are doubtful; see the notes after them.", "structure": {"cell": {"a": 4.887, "c": 9.372}, "sites": [["Ba", "2a", 0, 0, 0], ["Al", "2c", "1/3", "2/3", 0.25], ["B", "2d", "2/3", "1/3", 0.25], ["O", "6h", 0.3829, 0.0555, 0.25], ["F", "4f", "1/3", "2/3", 0.0538]], "relaxed_in": "r²SCAN", "starting_structure": "a calculated one from the Materials Project"}, "values": {"stable_charges": null, "transition_levels": null}, "ground_state": {"method": "r²SCAN", "program": "our DFT code", "energy_above_hull_meV_per_atom": 0, "magnetic_order": "none"}, "notes_on_the_results": {"notes": ["VASP then ran DD-RSH-CAM on seven of the defect's structures and on the perfect cell, with the atoms held. Those are the states that were stable in r²SCAN or might become so, and the hybrid hasn't tested any other charge. The valence-band top is the perfect cell's highest level, moved by r²SCAN's step from its k-point to the true top, and the gap of 11.0 eV is DD-RSH-CAM's by our DFT code. DD-RSH-CAM's share of exact exchange falls from 100% at short range to 38% at long range, which is the inverse of the crystal's electronic permittivity, and is half way between at 0.3 Å.", "Its levels in DD-RSH-CAM aren't settled, since not every run finished soundly.", "Counting from the valence-band top, the study from r²SCAN's energies, in HSE06's gap of 8.3 eV, has (+2/0) at 3.90 eV; (0/−1) at 7.51 eV; (−1/−2) at 7.86 eV; (−2/−4) at 7.89 eV. That puts (+2/0) 4.41 eV, (0/−1) 0.79 eV, (−1/−2) 0.44 eV and (−2/−4) 0.41 eV below HSE06's conduction-band bottom. Not all of that study's levels are settled.", "These further numbers aren't settled. By DD-RSH-CAM's own states, at +2, +1, −1, −2, −3 and −4, (+2/+1) lies 4.68 eV below the conduction-band bottom, (+1/−1) lies 3.39 eV below the conduction-band bottom, (−1/−2) lies 1.53 eV below the conduction-band bottom and (−2/−4) lies 1.22 eV below the conduction-band bottom."]}, "run_times": {"this_property": ["Our DFT code, r²SCAN DFPT permittivity and Born charges with their ground state (16 atoms, 75 k-points, further k-points of its own for the field's response): 10 s on 16 vCPUs (AMD EPYC).", "Our DFT code, RPA@r²SCAN dielectric matrix at one q-point with its ground state (16 atoms, 4 k-points, 808 empty bands, 150 eV screening cutoff): 11 s on 16 vCPUs (Intel Xeon).", "Our DFT code, DD-RSH-CAM single point (16 atoms, 32 k-points): 25 s on 16 vCPUs (Intel Xeon).", "Our DFT code, DD-RSH-CAM's screened stand-in single point with band energies (16 atoms, 32 k-points, bands at 2 k-points): 33 s on 16 vCPUs (Intel Xeon).", "Our DFT code, r²SCAN single point (16 atoms, 75 k-points): 14 s on 4 vCPUs (Intel Xeon).", "Our DFT code, HSE06 single point with band energies (16 atoms, 32 k-points, bands at 2 k-points): 30 s on 16 vCPUs (Intel Xeon).", "Our DFT code, r²SCAN single point with band energies (16 atoms, 108 k-points, bands at 4 k-points): 19 s on 4 vCPUs (Intel Xeon).", "Our DFT code, r²SCAN DFPT Γ-point phonons, permittivity and Born charges with their ground state (16 atoms, 75 k-points, further k-points of its own for the field's response): 27 s on 16 vCPUs (AMD EPYC).", "pydefect, finite-size charge corrections, 26 runs: 1 to 3 s each on 4 vCPUs, summing to 50 s.", "Its runs, timed or not, include those on the perfect crystal, and the semilocal search for the defect's structures."]}}